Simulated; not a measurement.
{"formula": "Tl3TmSc2Se6", "space_group": "C2/m", "property": "band gap", "method": {"name": "HSE06, without phonons or spin–orbit coupling, but for the values that name the coupling", "program": "our DFT code", "known_error": "In our tests on six semiconductors with 4f electrons in the core, HSE06's gap was narrower than the measured one, mostly an edge of absorption, by 0.35 eV on average and by up to 0.6."}, "notes": ["Real 4f levels can lie within the gap, and absorb light below it.", "Coordinates of k are in the reciprocal axes of the conventional cell.", "The remaining notes are on the crystal's structure and ground state.", "Tm is calculated as trivalent, with its 4f electrons held in the core, so their moment and levels are left out. Its PAW file is pslibrary's, regenerated with an added f projector that was set by agreement with VASP.", "Tm's empty 4f level may really lie below the conduction band, and narrow the gap.", "The ground state's values with spin–orbit coupling are our DFT code's without it, plus the changes that VASP finds in r²SCAN, since our DFT code can't add it with our PAW files that hold 4f electrons in the core."], "structure": {"cell": {"a": 6.894, "b": 11.935, "c": 8.013, "beta": 106.66}, "sites": [["Tl", "2a", 0, 0, 0], ["Tl", "4g", 0, 0.3362, 0], ["Tm", "2d", 0, 0.5, 0.5], ["Sc", "4h", 0, 0.1668, 0.5], ["Se", "4i", 0.2234, 0, 0.6964], ["Se", "8j", 0.2374, 0.3289, 0.699]], "relaxed_in": "r²SCAN+rVV10", "starting_structure": "a calculated one from the Alexandria database"}, "values": {"band_gap_eV": 1.2, "gap_type": "indirect", "valence_top_at": "zone-boundary point k = (0, 0, 0.5)", "conduction_bottom_at": "zone-boundary point k = (0, 1, 0)", "least_direct_gap_eV": 1.78, "least_direct_gap_at": "zone-boundary point k = (0, 0, 0.5)", "band_gap_with_spin_orbit_eV": 1.1, "least_direct_gap_with_spin_orbit_eV": 1.61}, "ground_state": {"method": "r²SCAN+rVV10", "program": "our DFT code", "energy_above_hull_meV_per_atom": 3, "band_gap_eV": 0.99, "band_gap_with_spin_orbit_eV": 0.89, "magnetic_order_without_4f_moments": "none"}, "notes_on_the_results": {"notes": ["The gap with spin–orbit coupling is HSE06's, less the 0.10 eV that the coupling takes from the gap in VASP's r²SCAN on this structure. That is only an estimate. The least direct gap with it is estimated in the same way. The coupling can't be added in our DFT code, since our PAW files with 4f electrons in the core are only scalar-relativistic."]}, "run_times": {"this_property": ["Our DFT code, HSE06 single point with band energies (12 atoms, 48 k-points, bands at 3 k-points): 3.4 min on 16 vCPUs (Intel Xeon)."]}}